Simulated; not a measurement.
{"formula": "Ba2Cu2CrF12", "space_group": "P-1", "property": "magnetic ground state among collinear orders", "method": {"name": "r²SCAN+U (U = 3 eV on Cu and 1 eV on Cr)", "program": "dft", "known_error": "On oxides and halides with a U in our tests, it told rightly whether a magnet has a net moment or is an antiferromagnet in 158 of 184, missed measured ordered moments by 0.3 μB on average, and gave an order to 10 of 11 that really have none. Its competing phases and elements may have used one too. Put on one zero, their energies agreed within 0.13 meV per atom in nine of ten, but about one magnetic run in fifty ended in another state."}, "notes": ["The moments are spins alone, and a site's is that within a sphere whose radius is about 0.4 of its atom's shortest bond.", "A label such as F3 counts that element's sites, in the structure's order.", "In our tests on five chlorides and bromides, the gap in r²SCAN with a U was up to 1.5 eV too narrow. We have tested no fluoride, whose gap may be several eV too narrow."], "caution": "Some of these results are doubtful; see the notes after them.", "values": {"magnetic_order": "antiferromagnetic", "kind_of_order_is_decided_in_this_method": true, "net_moment_μB_per_formula_unit": 0.0, "site_moments_μB": {"Cu": [0.81, -0.81], "Cr": [1.7, -1.7], "F3": [0.06, -0.06], "F4": [0.06, -0.06], "F6": [0.06, -0.06]}, "list_of_orders": [{"order": "the ground state's order (spins opposed in none of the Cu–Cu pairs at 3.02 Å, all of the Cr–Cu pairs at 3.55 Å, all at 3.61 Å and none at 5.54 Å)", "energy_meV_per_magnetic_atom": -11.8}, {"order": "spins opposed in all of the Cu–Cu pairs at 3.02 Å, all of the Cr–Cu pairs at 3.55 Å, all at 3.61 Å and all at 5.54 Å", "energy_meV_per_magnetic_atom": -11.5}, {"order": "Cr opposed to Cu (spins opposed in none of the Cu–Cu pairs at 3.02 Å, all of the Cr–Cu pairs at 3.55 Å, all at 3.61 Å and all at 5.54 Å)", "energy_meV_per_magnetic_atom": -11.5}, {"order": "parallel spins", "energy_meV_per_magnetic_atom": 0}]}, "structure": {"cell": {"a": 5.289, "b": 6.998, "c": 7.299, "alpha": 65.33, "beta": 70.03, "gamma": 72.4}, "sites": [["Ba", "2i", 0.2163, 0.291, 0.2837], ["Cu", "2i", 0.4504, 0.7153, 0.3307], ["Cr", "1a", 0, 0, 0], ["F", "2i", 0.0309, 0.7352, 0.0023], ["F", "2i", 0.0967, 0.8891, 0.2555], ["F", "2i", 0.2322, 0.4532, 0.56], ["F", "2i", 0.3292, 0.8481, 0.5312], ["F", "2i", 0.358, -0.0011, 0.8633], ["F", "2i", 0.4633, 0.4122, 0.867]], "relaxed_in": "r²SCAN+U (U = 3 eV on Cu and 1 eV on Cr)", "starting_structure": "a guess, made by putting other elements into another crystal's structure, and relaxing or resizing it with learned potentials"}, "ground_state": {"method": "r²SCAN+U", "program": "dft", "energy_above_hull_meV_per_atom": 5}, "notes_on_the_results": {"notes": ["By their coarse meshes of k-points, the list's energies can be several meV off.", "Spins are parallel out to 3.03 Å, and opposed in all of the Cr–Cu pairs at 3.54 Å and in all at 3.60 Å.", "This is the lowest state found from 18 collinear starts. The list's distances and energies, per Cu or Cr atom, are from rougher runs with fewer k-points, on the structure relaxed from parallel spins. With the two compared states relaxed and with the full k-points, this state lies 12.8 meV per Cu or Cr atom below parallel spins. The list leaves out further states, from −11.5 up.", "The electrons with a U may settle in several states, and this is the lowest that a search found in this cell."]}}